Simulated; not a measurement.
{"formula": "Zr6FeSb2", "space_group": "P-62m", "property": "vacancy", "of": {"defect": "Fe vacancy", "charge": 0}, "method": {"name": "r²SCAN supercell, relaxed in a fixed cell", "program": "dft", "known_error": "In 25 pure metals the vacancy's energy was 0.3 eV from the measured one on average and up to 1.1 eV off; no alloy or metallic compound was checked, and of magnetic compounds only two oxides, whose O vacancies were 0.3 and 0.9 eV too high."}, "notes": ["It is in an antiferromagnetic supercell of 72 atoms that repeats every 10.7 Å.", "In the compound the chemical potential of Fe is at most its element's, and wherever it is lower, the vacancy costs less by as much.", "The values leave out spin–orbit coupling.", "The remaining notes are on the crystal's structure and ground state.", "r²SCAN can give a metal moments that are too large, or that the real one lacks, and can choose the wrong order."], "values": {"formation_energy_with_its_atom_put_in_its_element_eV": 0.95, "the_same_with_no_atom_moved_eV": 1.26, "element_as": "ferromagnetic bcc Fe (space group Im-3m)", "change_of_net_moment_muB": 1.7}, "structure": {"cell": {"a": 7.773, "c": 3.699}, "sites": [["Zr", "3f", 0.4039, 0, 0], ["Zr", "3g", 0.7605, 0, 0.5], ["Fe", "1a", 0, 0, 0], ["Sb", "2d", "1/3", "2/3", 0.5]], "relaxed_in": "r²SCAN", "starting_structure": "a calculated one from the Materials Project"}, "ground_state": {"method": "r²SCAN", "program": "dft", "energy_above_hull_meV_per_atom": 0, "magnetic_order": "antiferromagnetic"}, "notes_on_the_results": {"notes": ["Relaxing moves the nearest atoms: 9 Zr by between 0.14 Å inwards and 0.13 Å outwards.", "A learned potential (PET-OMat) gave DFT its first guess, and found no other low minimum by pushing the atoms around this vacancy."]}, "run_times": {"this_property": ["The learned potential PET-OMat, relaxations of a supercell with a vacancy (71 atoms, 1 defect position): 33 s on 16 vCPUs (AMD EPYC).", "r²SCAN relaxation in a fixed cell, 2 runs (16 k-points, spin-polarised): 2.9 min (71 atoms, 5 steps) and 3.2 min (72 atoms, 4 steps) on 16 vCPUs (AMD EPYC).", "r²SCAN single point, 4 runs (spin-polarised): from 19 s (18 atoms, 64 k-points) to 8.6 min (71 atoms, 108 k-points) on 16 vCPUs (AMD EPYC), summing to 13 min.", "Together these used 5.1 vCPU-hours.", "Its runs, timed or not, include those on the perfect crystal, but not any shared ones behind its element's energy."]}}